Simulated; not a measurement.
{"formula": "TiPd3Sn", "space_group": "Cmcm", "property": "orbital make-up of the electronic states", "method": {"name": "r²SCAN, with Löwdin's projections of the states", "program": "our DFT code", "known_error": "In our tests on 61 crystals, our DFT code and VASP agreed within 0.05 eV on a centre and 1 point on a share nine times in ten, but another choice of orbitals often changes a share by 10 to 60% of itself, and typically moves a centre by 0.1 eV, or by 0.3 for an early metal's d and 0.7 for a metal's p."}, "notes": ["Our DFT code projects the states on free atoms' orbitals, made orthogonal by Löwdin's method, and our own script averages over energy, so counts and shares are approximate.", "A shell's centre is the mean energy of the middle 80% of its filled states, over all its element's atoms, and its marks are the means around their 10% and 90% points. Its count includes its share of the bonds, so a formally empty shell has one too.", "Energies are from the Fermi level, and states are counted down to −12 eV, or −17 for Ti 3d, Sn 5s and Sn 5p. A shell may have gaps between its marks, so its centre is a mean and needn't be a level. Weight in a distant band can pull a mark far out, and the centre too.", "Densities of states are of both spins, and are converged to about 5%, except beside narrow peaks and in dips. Those at the Fermi level are averaged over about 0.1 eV, so beside a steep edge they take in its tail.", "The rest of the states lies in shells that aren't named, such as most elements' outer s, or in no orbital, as between the atoms. Most metals' empty p shells aren't projected on, so their neighbours' counts and shares take in part of that weight.", "These states are calculated without spin–orbit coupling, which would split Sn 5p."], "structure": {"cell": {"a": 4.696, "b": 14.549, "c": 4.706}, "sites": [["Ti", "4c", 0, 0.1401, 0.25], ["Pd", "4c", 0, 0.5556, 0.25], ["Pd", "4c", 0, 0.7503, 0.25], ["Pd", "4c", 0, 0.9483, 0.25], ["Sn", "4c", 0, 0.3549, 0.25]], "relaxed_in": "r²SCAN", "starting_structure": "a calculated one from the Alexandria database"}, "values": {"filled_shells": {"Ti 3d": {"electrons_per_atom": 2.7, "centre_eV": -2.17, "lower_mark_eV": -4.9, "upper_mark_eV": -0.2}, "Pd 4d": {"electrons_per_atom": 9.3, "centre_eV": -3.42, "lower_mark_eV": -5.0, "upper_mark_eV": -1.7}, "Sn 5s": {"electrons_per_atom": 1.3, "centre_eV": -8.43, "lower_mark_eV": -9.6, "upper_mark_eV": -2.6}, "Sn 5p": {"electrons_per_atom": 2.9, "centre_eV": -3.78, "lower_mark_eV": -6.0, "upper_mark_eV": -0.7}}, "states_at_the_fermi_level_per_eV_per_atom": 0.4, "mean_states_per_eV_per_atom_in_ranges_from_the_fermi_level": {"−1.5 to 0 eV": 0.6, "−0.3 to 0 eV": 0.5, "0 to 0.3 eV": 0.36, "0 to 1.5 eV": 0.82}, "shares_at_the_fermi_level_percent": {"Ti 3d": 47, "Pd 4d": 24, "Sn 5p": 14, "Sn 5s": 1, "the rest": 14}, "states_at_the_fermi_level_per_eV_per_atom_of_its_element": {"Ti 3d": 0.92, "Pd 4d": 0.16, "Sn 5s": 0.02, "Sn 5p": 0.29}}, "ground_state": {"method": "r²SCAN", "program": "our DFT code", "energy_above_hull_meV_per_atom": 0, "magnetic_order": "none"}, "notes_on_the_results": {"notes": ["Within 1.5 eV of the Fermi level the density of states, per eV and atom and averaged over about 0.1 eV, is highest (1.80) at +1.30 eV. Within 1.5 eV of the Fermi level it is lowest (0.35) at +0.15 eV."]}, "run_times": {"this_property": ["Our DFT code, r²SCAN single point with density of states (10 atoms, 8×8×8 k-mesh, 3,150-point k-mesh for the density of states): 35 s on 16 vCPUs (AMD EPYC)."]}}